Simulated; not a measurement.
{"formula": "HfTiPd4", "space_group": "C2/m", "property": "relaxed structure and formation energy", "method": {"name": "r²SCAN", "program": "dft", "known_error": "On alloys and other crystals with few anions or none in our tests, it missed measured formation enthalpies by 0.05 eV per atom and volumes by 1.5% on average. Its competing phases and elements may have used any of our builds. Put on one zero, their energies agreed within 0.13 meV per atom in nine of ten, but about one magnetic run in fifty ended in another state."}, "notes": ["A learned potential took the relaxation's first steps, and DFT finished it. No distortion of lower symmetry was looked for, except any that an order of spins or orbitals brings, so the crystal may be unstable against one.", "The values with spin–orbit coupling rest on a further run, with no atom moved. All the others leave it out.", "The hull is built from a list of measured and predicted phases of these elements, in the same method. Most of those were relaxed by a learned potential and then loosely by DFT, which in a few left the potential's cell as it was.", "In our tests the cohesive energies of 22 transition metals missed by 0.4 eV per atom on average, and a compound carries its elements' errors in proportion.", "The states at the Fermi level are averaged over about 0.1 eV.", "A label such as Pd1 counts that element's sites, in the structure's order.", "The formation energy is relative to hcp Hf, ω-Ti (lower in r²SCAN than its usual form) and fcc Pd (ferromagnetic in r²SCAN, unlike the real metal; the moments lower that metal by about 10 meV per Pd atom).", "Our list of phases has no other structure of this formula, so none was compared."], "values": {"formation_energy_eV_per_atom": -0.72, "energy_above_hull_meV_per_atom": 52, "cohesive_energy_eV_per_atom": 5.29, "band_gap_eV": 0.0, "states_at_fermi_level_per_eV_per_atom": 0.5, "unenhanced_sommerfeld_coefficient_mJ_per_K2_per_mol_of_atoms": 1.18, "density_g_per_cm3": 11.27, "volume_Å3_per_atom": 16.02, "magnetic_order": "none", "formation_energy_with_spin_orbit_eV_per_atom": -0.72, "band_gap_with_spin_orbit_eV": 0.0, "states_at_fermi_level_with_spin_orbit_per_eV_per_atom": 0.5, "dimensions_of_bonding": 3, "is_polar": false, "nearest_neighbours_Å": {"Hf–Pd": 2.73, "Ti–Pd": 2.73}, "neighbours": {"Hf": "10 Pd (4 at 2.73, 4 at 2.74 and 2 at 2.95 Å) and 4 Ti (2 at 3.20 and 2 at 3.47 Å)", "Ti": "10 Pd (4 at 2.73, 4 at 2.74 and 2 at 2.94 Å) and 4 Hf (2 at 3.20 and 2 at 3.47 Å)", "Pd1": "2 Ti at 2.73 Å, 3 Hf (2 at 2.73 and 1 at 2.95 Å) and 7 Pd (5 at 2.76 to 2.84 and 2 at 3.20 Å)", "Pd2": "2 Hf at 2.74 Å, 3 Ti (2 at 2.74 and 1 at 2.94 Å) and 7 Pd (1 at 2.80, 4 at 2.82 and 2 at 3.20 Å)"}, "lowest_mixture_of_other_formulas": [{"formula": "HfPd3", "space_group": "P6_3/mmc", "share_of_atoms": 0.667, "formation_energy_eV_per_atom": -0.881, "structure_is_from": "the Materials Project"}, {"formula": "Ti2Pd3", "space_group": "Cmcm", "share_of_atoms": 0.208, "formation_energy_eV_per_atom": -0.616, "structure_is_from": "the Materials Project"}, {"formula": "Ti2Pd", "space_group": "I4/mmm", "share_of_atoms": 0.125, "formation_energy_eV_per_atom": -0.453, "structure_is_from": "the Materials Project"}], "energy_above_that_mixture_meV_per_atom": 52}, "structure": {"cell": {"a": 4.72, "b": 8.668, "c": 4.714, "beta": 94.7}, "sites": [["Hf", "2a", 0, 0, 0], ["Ti", "2d", 0, 0.5, 0.5], ["Pd", "4g", 0, 0.3408, 0], ["Pd", "4h", 0, 0.1614, 0.5]], "relaxed_in": "r²SCAN", "before_relaxation": {"source": "a calculated one from the Alexandria database", "space_group": "C2/m", "cell": {"a": 4.758, "b": 8.714, "c": 4.752, "beta": 95.07}, "sites": [["Hf", "2a", 0, 0, 0], ["Ti", "2d", 0, 0.5, 0.5], ["Pd", "4g", 0, 0.3409, 0], ["Pd", "4h", 0, 0.161, 0.5]]}}, "notes_on_the_results": {"notes": ["No lower state came from starting with parallel or opposed spins."]}, "run_times": {"relaxation_and_ground_state": ["The learned potential PET-MAD, first guess at the structure, which DFT may not use (6 atoms): 10 s on 4 vCPUs (AMD EPYC).", "r²SCAN single point, 7 runs (6 atoms): from 10 s (320 k-points, light settings) to 33 s (972 k-points) on 4 vCPUs, summing to 2.3 min.", "r²SCAN single point, 5 runs (12 atoms, spin-polarised, light settings): from 9 s (160 k-points) to 34 s (180 k-points) on 16 vCPUs, summing to 98 s.", "r²SCAN relaxation, 2 runs (6 atoms, 5 steps): 8 s (448 k-points) and 17 s (972 k-points) on 16 vCPUs (AMD EPYC).", "r²SCAN single point with band energies (6 atoms, 432 k-points, bands at 611 k-points): 12 s on 16 vCPUs (AMD EPYC).", "r²SCAN single point with density of states (6 atoms, 6×6×6 k-mesh, 12×12×12 k-mesh for the density of states): 6 s on 16 vCPUs (AMD EPYC).", "r²SCAN+SOC single point with density of states (6 atoms, 6×6×6 k-mesh, 12×12×12 k-mesh for the density of states): 33 s on 16 vCPUs (AMD EPYC).", "Together these used 56 vCPU-minutes."]}}